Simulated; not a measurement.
{"formula": "LiPuVF6", "space_group": "P-31c", "property": "electric field gradients and quadrupole couplings", "method": {"name": "r²SCAN+U (U = 1 eV on Pu and 1 eV on V)", "program": "dft", "known_error": "In our tests on 74 crystals, none a known magnet or with a U, 83 quadrupole couplings lay typically 10% from the measured ones, but small ones can be far off, and in four salts with nearly degenerate d orbitals Fe's Mössbauer splittings were mostly 1.6 to 3 times too large."}, "notes": ["The gradients are for atoms at rest. Vzz is the tensor's principal value of largest size. A coupling is the size of eQVzz/h, for the isotope's tabulated quadrupole moment Q (Stone, IAEA, INDC(NDS)-0833, 2021).", "Spin–orbit coupling is left out, which can move the gradients at and beside Pu. In our tests it moved some heavy elements' by next to nothing, and Bi's in Bi₂Se₃ by over half.", "The remaining notes are on the crystal's structure and ground state.", "In our tests on five chlorides and bromides, the gap in r²SCAN with a U was up to 1.5 eV too narrow. We have tested no fluoride, whose gap may be several eV too narrow.", "r²SCAN+U can choose the wrong magnetic order, or give one to a crystal that really has none."], "caution": "The crystal's structure or ground state is in some doubt; see the notes after the results.", "values": {"sites": {"Li": {"Vzz_1e21_V_per_m2": -0.044, "asymmetry": 0.24, "isotope": "7Li", "quadrupole_coupling_size_MHz": 0.043, "highest_NQR_line_MHz": 0.022}, "Pu": {"Vzz_1e21_V_per_m2": null}, "V": {"Vzz_1e21_V_per_m2": 0.24, "asymmetry": 0.11, "Vzz_axis": "along c", "isotope": "51V", "quadrupole_coupling_size_MHz": 0.302, "highest_NQR_line_MHz": 0.065}, "F": {"Vzz_1e21_V_per_m2": 4.15, "asymmetry": 0.73}}}, "structure": {"cell": {"a": 5.207, "c": 10.32}, "sites": [["Li", "2c", "1/3", "2/3", 0.25], ["Pu", "2b", 0, 0, 0], ["V", "2d", "2/3", "1/3", 0.25], ["F", "12i", 0.0067, 0.3525, 0.1391]], "relaxed_in": "r²SCAN+U (U = 1 eV on Pu and 1 eV on V)", "starting_structure": "a calculated one from the Alexandria database"}, "ground_state": {"method": "r²SCAN+U", "program": "dft", "energy_above_hull_meV_per_atom": 68, "magnetic_order": "ferromagnetic"}, "notes_on_the_results": {"notes": ["In 10²¹ V/m², Vzz comes out as +15.6 (asymmetry 0.46) at Pu. That isn't given as a value, since the f shell may be partly filled, and this calculation can't be relied on for which of its orbitals are filled.", "By Löwdin's projections, V's d orbitals hold 3.49 electrons, and dxy + dx²−y² − (dxz + dyz)/2 − dz² is −0.03, with z along the axis of Vzz. These counts move charge from anions to cations, so they compare only between sites with like neighbours, and to about 0.03 electron. A positive imbalance makes Vzz more positive, but uneven p orbitals, which aren't counted, often outweigh it.", "The gradients are those of the magnetic state, whose order, uneven filling of the orbitals or slight distortion can give a site a gradient or an asymmetry that the structure's symmetry forbids. Where it makes a site's atoms differ, the largest is given. Vzz runs from +3.83 to +4.15 at F. An NQR line leaves out the hyperfine field of that order, which would split it.", "The remaining notes are on the crystal's structure and ground state.", "The ground state's moments on plutonium are the spins alone, without the orbital moments that spin–orbit coupling brings. The real moments on plutonium, and their order, may be quite different, or they may vanish.", "An order of the f orbitals strains the crystal by up to 0.3% and shifts atoms by up to 0.03 Å, which is averaged out in the structure that is given.", "The electrons with a U may settle in several states, and this is the lowest that a search found in this cell."]}, "run_times": {"this_property": ["r²SCAN+U single point with electric field gradients (18 atoms, 160 k-points, spin-polarised): 57 s on 16 vCPUs (Intel Xeon).", "r²SCAN+U single point (18 atoms, 160 k-points, spin-polarised): 56 s on 16 vCPUs (Intel Xeon).", "Together these used 30 vCPU-minutes."]}}